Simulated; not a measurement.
{"formula": "Ti2S3", "space_group": "C2/c", "property": "relaxed structure and formation energy", "method": {"name": "r²SCAN", "program": "dft", "known_error": "On compounds other than oxides and halides in our tests, it missed measured formation enthalpies by 0.06 eV per atom and volumes by 1.6% on average. Its competing phases and elements may have used any of our builds. Put on one zero, their energies agreed within 0.13 meV per atom in nine of ten, but about one magnetic run in fifty ended in another state."}, "notes": ["A learned potential took the relaxation's first steps, and DFT finished it. No distortion of lower symmetry was looked for, except any that an order of spins or orbitals brings, so the crystal may be unstable against one.", "The hull is built from a list of measured and predicted phases of these elements, in the same method. Most of those were relaxed by a learned potential and then loosely by DFT, which in a few left the potential's cell as it was.", "In our tests the cohesive energies of 22 transition metals missed by 0.4 eV per atom on average, and a compound carries its elements' errors in proportion.", "The states at the Fermi level are averaged over about 0.1 eV.", "A label such as Ti1 counts that element's sites, in the structure's order.", "The formation energy is relative to ω-Ti (lower in r²SCAN than its usual form) and orthorhombic S₈."], "caution": "Some of these results are doubtful; see the notes after them.", "structure": {"cell": {"a": 10.379, "b": 5.971, "c": 11.785, "beta": 106.87}, "sites": [["Ti", "8f", 0.0458, 0.0838, 0.8832], ["Ti", "8f", 0.125, 0.4156, 0.1209], ["S", "4c", 0.25, 0.25, 0], ["S", "4e", 0, 0.5873, 0.25], ["S", "8f", 0.0879, 0.2529, 0.4989], ["S", "8f", 0.1639, 0.0795, 0.2477]], "relaxed_in": "r²SCAN", "before_relaxation": {"source": "a calculated one from the Materials Project", "space_group": "C2/c", "cell": {"a": 10.364, "b": 5.964, "c": 11.793, "beta": 106.83}, "sites": [["Ti", "8f", 0.0452, 0.0827, 0.8825], ["Ti", "8f", 0.1242, 0.416, 0.1209], ["S", "4c", 0.25, 0.25, 0], ["S", "4e", 0, 0.5866, 0.25], ["S", "8f", 0.088, 0.2526, 0.4991], ["S", "8f", 0.1644, 0.0793, 0.2477]]}}, "values": {"formation_energy_eV_per_atom": -1.593, "energy_above_hull_meV_per_atom": 47, "cohesive_energy_eV_per_atom": 5.24, "band_gap_eV": 0.0, "states_at_fermi_level_per_eV_per_atom": 0.56, "unenhanced_sommerfeld_coefficient_mJ_per_K2_per_mol_of_atoms": 1.32, "density_g_per_cm3": 3.65, "volume_Å3_per_atom": 17.47, "magnetic_order": "antiferromagnetic", "kind_of_order_is_decided_in_this_method": false, "net_moment_μB_per_formula_unit": 0.0, "dimensions_of_bonding": 3, "is_polar": false, "nearest_neighbours_Å": {"Ti–S": 2.38}, "neighbours": {"Ti1": "6 S at 2.38 to 2.48 Å and 1 Ti at 3.01 Å [TiS₆ octahedron, angles 87 to 94°]", "Ti2": "6 S at 2.40 to 2.49 Å [TiS₆ octahedron]", "S1": "4 Ti (2 at 2.38 and 2 at 2.40 Å)", "S2": "4 Ti (2 at 2.47 and 2 at 2.49 Å)", "S3": "4 Ti (1 at 2.40, 1 at 2.41 and 2 at 2.45 Å)", "S4": "4 Ti at 2.46 to 2.49 Å"}, "lowest_mixture_of_other_formulas": [{"formula": "Ti5S8", "space_group": "C2/m", "share_of_atoms": 0.65, "formation_energy_eV_per_atom": -1.606, "structure_is_from": "the Materials Project"}, {"formula": "Ti3S4", "space_group": "P6_3/m", "share_of_atoms": 0.35, "formation_energy_eV_per_atom": -1.663, "structure_is_by_analogy": true}], "energy_above_that_mixture_meV_per_atom": 33}, "measured": ["Measured on Ti2S3 (phase not stated): density 3.584 g/cm³.", "Measured on Ti2S3 (phase not stated): density 3.56 g/cm³ (298 K)."], "notes_on_the_results": {"notes": ["Through its 6 S, Ti1 shares a face with 1 Ti, edges with 5 Ti, and corners with 5 Ti (Ti–S–Ti 133 to 180°). Through its 6 S, Ti2 shares edges with 5 Ti, and corners with 8 Ti (Ti–S–Ti 131 to 180°).", "The crystal lies 47 meV per atom above another structure of this formula, one built by analogy with a form of Hf₂Se₃, in space group Cc. That structure has a formation energy of −1.641 eV per atom and 17.5 Å³ per atom, and is listed with 20 atoms in its primitive cell. On its own mesh of k-points, that structure's gap is zero in r²SCAN (a full calculation may find another magnetic order, and a gap that differs by about 1 eV).", "The magnetic order is undecided, since the lowest states are too close to rank with confidence. DFT often gives a metal weak moments that the real one lacks, so this one's may not be real."]}, "run_times": {"relaxation_and_ground_state": ["The learned potential PET-MAD, first guess at the structure, which DFT may not use (20 atoms): 19 s on 4 vCPUs (Intel Xeon).", "r²SCAN single point (20 atoms, 30 k-points, spin-polarised): 27 s on 4 vCPUs (AMD EPYC).", "r²SCAN single point, 13 runs: from 8 s (20 atoms, 144 k-points, light settings) to 82 s (40 atoms, 72 k-points, spin-polarised, light settings) on 16 vCPUs (AMD EPYC), summing to 8.4 min.", "r²SCAN relaxation, 2 runs (spin-polarised, 5 steps): 28 s (20 atoms, 120 k-points) and 49 s (40 atoms, 60 k-points) on 16 vCPUs (AMD EPYC).", "r²SCAN single point with band energies (40 atoms, 144 k-points, bands at 115 k-points, spin-polarised): 2.1 min on 16 vCPUs (AMD EPYC).", "Together these used 3.2 vCPU-hours."]}}